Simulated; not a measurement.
{"formula": "FeSi4As4", "space_group": "P1", "property": "electronic permittivity and Born charges", "method": {"name": "HSE06 perturbation theory, with the ions held, on the structure from r²SCAN", "program": "dft", "known_error": "In our tests of HSE06 on 19 crystals without moments, the electronic permittivity was typically 2% from the measured one, and at worst 35% too low."}, "notes": ["The indices and the reflectance, at normal incidence, hold well below the gap and above the vibrations, and the polarisability is by Clausius and Mossotti's relation. A single permittivity is a mean over directions, and the single index and the reflectance follow from the mean electronic permittivity. The principal indices are listed lowest first, and the birefringence is their spread.", "Tensors have x along a and y in the plane of a and b, and a Born tensor is that of the atom at its site's listed position, with a row for each direction of the field. An element's sites are numbered in the structure's order.", "The structure's stability wasn't tested in HSE06.", "The remaining notes are on the crystal's structure and ground state.", "r²SCAN puts the magnetic metals Cr, Fe and Co too low in energy beside many of their compounds, so one that has been made can seem unstable, most of all where that element is among its competing phases.", "The gap in r²SCAN is typically 20 to 30% too narrow, by our tests."], "caution": "Some of these results are doubtful; see the notes after them.", "values": {"electronic_permittivity": 14.3, "refractive_index": 3.78, "principal_refractive_indices": [3.691, 3.759, 3.887], "birefringence": 0.195, "reflectance_below_the_gap": 0.338, "electronic_polarisability_Å3_per_formula_unit": 31.4, "electronic_permittivity_tensor": [[14.5, 0, -0.7], [0, 14.1, 0.2], [-0.7, 0.2, 14.3]], "born_charges_e": [{"site": "Fe", "mean": -4.82, "tensor": [[-5.26, 0.79, 0.63], [0.58, -3.99, -0.03], [0.42, 0.05, -5.21]]}, {"site": "Si1", "mean": 1.28, "tensor": [[1.17, -0.33, 0.18], [0.02, 1.47, 0], [-0.31, 0.25, 1.2]]}, {"site": "Si2", "mean": 2.26, "tensor": [[2.3, -0.28, -0.7], [0.18, 2.02, 0.15], [-0.2, 0.1, 2.46]]}, {"site": "Si3", "mean": 2.18, "tensor": [[2.27, 0.33, 0.36], [-0.1, 2.09, -0.19], [-0.11, -0.29, 2.19]]}, {"site": "Si4", "mean": 2.1, "tensor": [[2.31, 0.08, -0.3], [-0.24, 1.8, 0.15], [0.19, 0.24, 2.18]]}, {"site": "As1", "mean": -0.58, "tensor": [[-0.6, -0.19, 0.25], [-0.15, -0.52, -0.08], [0.29, -0.3, -0.63]]}, {"site": "As2", "mean": -0.51, "tensor": [[-0.6, -0.07, -0.22], [-0.06, -0.67, -0.16], [-0.14, -0.04, -0.25]]}, {"site": "As3", "mean": -0.38, "tensor": [[-0.11, -0.35, -0.39], [-0.31, -0.88, 0.18], [-0.24, 0.05, -0.14]]}, {"site": "As4", "mean": -1.54, "tensor": [[-1.49, 0.02, 0.2], [0.08, -1.32, -0.01], [0.1, -0.05, -1.8]]}]}, "structure": {"cell": {"a": 5.073, "b": 5.781, "c": 6.3, "alpha": 85.16, "beta": 68.42, "gamma": 70.17}, "sites": [["Fe", "1a", 0, 0, 0], ["Si", "1a", 0.2402, 0.3536, 0.4351], ["Si", "1a", 0.3345, 0.6206, 0.8926], ["Si", "1a", 0.6936, 0.7943, 0.2132], ["Si", "1a", 0.8551, 0.98, 0.7082], ["As", "1a", 0.1617, 0.0223, 0.3142], ["As", "1a", 0.3335, 0.2321, 0.7744], ["As", "1a", 0.6372, 0.4163, 0.1194], ["As", "1a", 0.7621, 0.6573, 0.5694]], "relaxed_in": "r²SCAN", "starting_structure": "a calculated one from the Alexandria database"}, "ground_state": {"method": "r²SCAN", "program": "dft", "energy_above_hull_meV_per_atom": 82, "magnetic_order": "none"}, "notes_on_the_results": {"notes": ["Those differ slightly, which adds to the error of any difference between the runs, and can by itself fail a check.", "The field's first k-mesh was too coarse, so HSE06's response is from a finer one.", "Where the gap without exact exchange is narrow or closed, as it is here, HSE06's electronic permittivity can be far off."]}, "run_times": {"this_property": ["HSE06 single point (9 atoms, 60 k-points): 30 s on 16 vCPUs (Intel Xeon).", "HSE06 DFPT permittivity and Born charges with their ground state (9 atoms, 60 k-points): 19 min on 16 vCPUs (Intel Xeon).", "r²SCAN DFPT permittivity and Born charges with their ground state (9 atoms, 60 k-points): 1.8 min on 16 vCPUs (Intel Xeon).", "r²SCAN DFPT permittivity and Born charges with their ground state (9 atoms, 150 k-points, further k-points of its own for the field's response): 2.7 min on 16 vCPUs (Intel Xeon).", "HSE06 DFPT permittivity and Born charges with their ground state (9 atoms, 210 k-points, further k-points of its own for the field's response): 2.5 min on 32 vCPUs (AMD EPYC).", "Together these used 7.7 vCPU-hours."]}}